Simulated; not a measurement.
{"formula": "LiNbO3", "space_group": "R3c", "property": "point defect", "of": {"defect": "Ni on Nb's site"}, "method": {"name": "HSE06 supercell at one k-point, with the atoms relaxed from where r²SCAN left them after a search in PBEsol, and corrected for its size", "program": "VASP 6.6.1, with our DFT code for the band gap and the permittivities, and pydefect 0.10.1 for the correction", "known_error": "Twelve levels of V to Ni in five semiconductors, none an oxide or halide, lay 0.2 eV too near the valence band on average and up to 0.75; those tests had no relaxation in the hybrid. This method failed a later check on 3d metals on a host atom's site, though it would have passed without the cases in Ge. It missed 10 of 29 measured levels, and we allowed at most a fifth. With each missed one put at a band edge, it was off by 22% of the gap on average, and a guess of mid-gap by 22%. That leaves out 16 more, which it hadn't settled or hadn't been run for. Of the 14 in hosts other than Ge it missed 1, and was off by 9%, against that guess's 22%."}, "notes": ["Charges from +3 to −4 were calculated, in a supercell of 80 atoms whose images lie 10.3 Å apart. There, at one mean-value k-point, away from Γ, VASP relaxed 53 defect structures with PBEsol, and then, with r²SCAN, the best at each charge that the defect held. A relaxation stops, often at its first step in the second functional, once it is predicted to gain under 4 meV more in the first or 8 meV in the second, and that gain is counted. One that runs out of steps may have up to 50 meV left. The size correction (after Kumagai and Oba) uses a static permittivity of 24 to 39 by axis.", "The remaining notes are on the crystal's structure and ground state.", "In a wide-gap oxide of Ti, V, Nb, Ta, Mo or W, the gap in r²SCAN is typically 0 to 15% below the measured edge of absorption, by our tests."], "caution": "Some of these results are doubtful; see the notes after them.", "structure": {"cell": {"a": 5.137, "c": 13.885}, "sites": [["Li", "6a", 0, 0, 0], ["Nb", "6a", 0, 0, 0.2178], ["O", "18b", 0.0448, 0.3436, 0.2808]], "relaxed_in": "r²SCAN", "starting_structure": "a measured one from the Crystallography Open Database"}, "values": {"stable_charges": null, "transition_levels": null}, "ground_state": {"method": "r²SCAN", "program": "our DFT code", "energy_above_hull_meV_per_atom": 0, "magnetic_order": "none"}, "notes_on_the_results": {"notes": ["The defect's levels aren't settled, since at a charge of +1 a run didn't finish or didn't settle. The study goes on without counting those runs of the defect, so none of the numbers below is settled. That leaves no calculated state at a charge of +1, though one there may be stable. It may lie far lower, so any formation energy below may be far too high, and any charge beyond those that were calculated is a guess.", "VASP then relaxed the perfect cell and eight of the defect's structures in HSE06, on the same lattice. The perfect cell's atoms moved by up to 0.03 Å, which gained 0.18 eV, and the defect's structures were given the same moves beforehand. The valence-band top is the perfect cell's highest level, moved by r²SCAN's step from its k-point to the true top. The gap of 5.12 eV is HSE06's by our DFT code on r²SCAN's structure, plus the 0.09 eV by which relaxing widened it at the cell's k-point.", "Its levels in HSE06 aren't settled, since not every run finished soundly.", "Counting from the valence-band top, the study from r²SCAN's energies, in HSE06's gap of 5.03 eV on r²SCAN's structure, has (+3/+2) at 0.33 eV; (+2/−1) unsettled at 1.49 eV; (−1/−2) at 2.23 eV; (−2/−3) at 2.31 eV; (−3/−4) at 4.82 eV.", "These further numbers aren't settled. A state at a charge of +1 isn't counted, since the run of another spin didn't settle before the hybrid's own relaxation. If it is counted, then by HSE06's own states, at +2, +1, 0, −1, −2, −3 and −4, (+2/+1) lies 1.41 eV above the valence-band top, (+1/−2) lies 1.71 eV above the valence-band top, (−2/−3) lies 1.76 eV above the valence-band top and (−3/−4) lies 0.54 eV below the conduction-band bottom.", "No functional gave this defect settled charges or levels, so there are none to compare."]}, "run_times": {"this_property": ["Our DFT code, r²SCAN single point (10 atoms, 108 k-points): 6 s on 4 vCPUs (AMD EPYC).", "Our DFT code, HSE06 single point with band energies (10 atoms, 4×4×4 k-mesh, bands at 5 k-points): 23 s on 16 vCPUs (AMD EPYC).", "Our DFT code, r²SCAN single point with band energies (10 atoms, 6×6×6 k-mesh, bands at 4 k-points): 8 s on 4 vCPUs (AMD EPYC).", "Our DFT code, r²SCAN DFPT Γ-point phonons, permittivity and Born charges with their ground state (10 atoms, 108 k-points, further k-points of its own for the field's response): 26 s on 4 vCPUs (AMD EPYC 9R45).", "pydefect, finite-size charge corrections, 65 runs: 2 to 4 s each on 4 vCPUs, summing to 2.4 min.", "Its runs, timed or not, include those on the perfect crystal, and the semilocal search for the defect's structures."]}}